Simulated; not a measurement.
{"property": "binding of a point defect to a dislocation", "host": "BAs", "host_structure": "zinc-blende", "dislocation": "90° Shockley partial", "burgers_vector": "1/6⟨112⟩, 1.95 Å long", "line": "⟨110⟩", "glide_plane": "{111}", "core": "B core", "form": "glide set, with the double-period reconstruction", "defect": "In in place of B", "series": ["Substitutes for B, and its vacancy, at the 90° Shockley partial (B core; double period) in BAs, by defect", "In in place of B at the dislocations of BAs, by dislocation"], "definition": "The defect's energy in the perfect crystal less that at its best place found at the core, each over the same cell without it, so that a positive value means attraction. The defect is defined by the atoms added and removed, and may take any shape. The main value has the Fermi level at the middle of each method's own gap, and on each side the charge that HSE06 makes stable there, among those found. The cores' own bands keep their filling.", "cell": "A periodic cell of 576 atoms, 13.5 Å long along the line, has two straight dislocations of opposite sign, joined by a ribbon of intrinsic stacking fault. Each lies 17 Å from the nearest other, and the cell was strained to cancel its mean stress, except along the line. The two cores are chemically unlike, and can carry opposite charges, which shifts each one's electrostatic potential. One dislocation takes the defect.", "method": "Plane-wave PAW DFT in our DFT code, at 0 K, with no vibrations or spin–orbit coupling. Every run has a cutoff of 330 eV (the middle of its fade, and below the program's default for many elements), with our DFT code's larger frozen core for As, and Gaussian smearing of 0.01 eV. r²SCAN relaxed the structures, at its own lattice. The values in HSE06 and a dielectric-dependent r²SCAN hybrid (10.7% exact exchange, which is 1/ε∞ in r²SCAN) are single points on those. Each supercell's energy follows our DFT code's search for lower electronic states, magnetic ones included. The reference is a perfect supercell of 576 atoms with the same length along the line. Forces are under 0.02 eV/Å, at the k-point (¼, ¼, ¼). Charged cells have Kumagai and Oba's correction, with r²SCAN's static permittivity (a mean of 9.4), and the two cells are aligned by the potential at the atoms farthest from the cores. A charge counts only where our own test finds its carriers bound to the defect, and not spread through the cell or along a core. A carrier that only a hybrid's own relaxation would trap is missed.", "search": "At the core the learned potential PET-MAD made 66 relaxations, from unlike sites and from random leaps. At each charge of the main search another learned potential relaxed 46 starts. DFT relaxed 18 structures: the lowest of those and some sites picked for their strain or bonding, and at other charges its own lowest and some with a bond opened. The perfect crystal was searched likewise, with 3 in DFT.", "known_errors": "This kind of calculation missed its small check against measurements. In Si, r²SCAN binds neutral O 44% and neutral B 90% more strongly than measured, and neutral Au 53% more weakly, though measurements average over sites. A weaker check of sites, mostly against images of nitride alloys, passed with 9 of 10: in eight cases in GaN, AlN and diamond (four from one experiment) r²SCAN puts the solute on the observed side of the core, as its size alone would, and in GaN it picks the dislocation that gathers more Al, but not the one that gathers more Mg. Binding energies in other hosts, and the charge levels, are unchecked. In 15 repeats, a cell with 1.8 times the atoms changed r²SCAN's binding by 0.025 eV (3%) on average, and by up to 0.08 eV (20%) for a charged dopant in GaAs. In 5, a longer line changed it by 0.016 eV (1%) on average. In 29 random cases, two searches from different seeds, one twice as wide and neither with exchanges of atoms, gave main values within 0.05 eV in 25. For a vacancy and an interstitial in SiC they differed by 0.6 and 0.7 eV (19 and 66%). In 6 cases the energy at some charge differed by over 0.1 eV, so the other charges and the levels are less sure. On 67 bindings in 14 semiconductors, r²SCAN in VASP differed by 0.024 eV (2%) on average, and at most by 0.18 eV (43%), for Cu in InP. That leaves out five in which VASP ended in another spin state, and those in which it gave no value. In 58 tests of r²SCAN, PBEsol and RPBE on small cells, these settings gave forces within 0.5% of those at 600 eV with the default cores.", "doubts": ["Some of these results are doubtful; see the notes after them."], "charge": {"at_the_core": 0, "in_the_perfect_crystal": 0}, "binding_energy_eV": {"r²SCAN": 1.48, "HSE06": 1.49, "dielectric-dependent r²SCAN hybrid": 1.51}, "agreement": "All find attraction. They span 0.03 eV, or 2% of their mean size.", "by_charge": {"+2": {"r²SCAN at the core": "4 As + 1 B at 2.46–3.04 Å, 0.0 μB, but not stable while the clean core is neutral, so the core itself may hold these carriers", "r²SCAN in the perfect crystal": "leaves holes in a band"}, "+1": {"r²SCAN at the core": "4 As at 2.46–2.49 Å, 1.0 μB", "r²SCAN in the perfect crystal": "not calculated"}, "0": {"r²SCAN at the core": "4 As at 2.45–2.47 Å, 0.0 μB", "r²SCAN in the perfect crystal": "4 As at 2.41–2.42 Å, 0.0 μB", "binding_eV": {"r²SCAN": 1.48, "HSE06": 1.49}}, "−2": {"r²SCAN at the core": "changes the other dislocation's bonds, probably by passing carriers to it", "r²SCAN in the perfect crystal": "leaves electrons in a band"}}, "charge_levels": {"about": "Transitions between the charges that count, in eV above the perfect crystal's valence edge, so with no shallow, hydrogen-like ones. HSE06 has only the charges that r²SCAN makes stable in or near its gap, at the core or in the crystal. The core's are given only within the window in which the clean core stays neutral, as judged by the clean array's bands and by opening a bond to trap two carriers.", "r²SCAN": {"crystal's_gap": 1.4, "in_the_perfect_crystal": "none found", "window": [0.11, 0.54], "at_the_core": "none found", "binding_eV_with_the_Fermi_level_at_the_window's_ends": [1.48, 1.48]}, "HSE06": {"crystal's_gap": 1.84, "in_the_perfect_crystal": "none found", "window": [0.13, 0.98], "at_the_core": {"+1/0": 0.21}, "binding_eV_with_the_Fermi_level_at_the_window's_ends": [1.58, 1.49]}}, "by_place": {"about": "r²SCAN's binding at each unlike place that it relaxed, with the charge 0 there and in the perfect crystal.", "columns": ["x from the core's middle (Å)", "y", "the clean site's volume (% over the crystal's)", "nearest atoms", "binding (eV)"], "rows": [[0.0, -2.7, 7.9, "4 As at 2.45–2.47 Å", 1.48], [0.0, -2.6, 6.9, "4 As at 2.46–2.47 Å", 1.36], [0.7, 0.0, -6.4, "1 B + 3 As at 2.20–2.52 Å", 1.1], [-0.7, 0.0, -7.5, "1 B + 3 As at 2.19–2.52 Å", 0.91], [7.9, -8.4, 0.3, "4 As at 2.42 Å", 0.06, "between the dislocations"], [1.8, 2.9, -7.7, "4 As at 2.38–2.41 Å", -1.2]]}, "structures_in_r²SCAN": {"about": "Of the main states. Atoms are given in Å from the guest, with z along the line, and at the core y normal to {111}. The crystal's nearest neighbours are 2.07 Å apart. A Löwdin charge depends on its basis, and suits only a comparison of the two places.", "clean_core": {"period_ang": 6.77, "in_6.77_ang_of_line": {"rings_of_3_4_5_or_7_atoms": {"5": 4, "7": 8}, "atoms_without_their_four_usual_neighbours": {"B bonded to 3 As and 1 B": 4}}, "shortest_and_longest_bonds_ang": {"B–As": [2.0, 2.22], "B–B": [1.79, 1.79]}, "least_and_greatest_bond_angle_deg": [91, 134]}, "at_the_core": {"ang_from_the_core's_middle": 2.7, "side": "away from the extra half-plane (stretched)", "clean_site's_Voronoi_volume_percent_over_the_crystal's": 7.9, "clean_site's_neighbours": {"As": 4}, "electron's_potential_energy_at_the_clean_site_over_the_far_atoms'_eV": 0.03, "nearest_atoms": "4 As at 2.45–2.47 Å", "ang_off_its_site": 0.1, "host_atoms_that_moved_over_0.3_bonds": 0, "Lowdin_charge_e": 0.2, "moment_added_to_the_cell_muB": 0.0, "atoms": ["In 0.00 0.00 0.00", "As -0.65 2.33 -0.37", "As 1.30 -0.83 -1.92", "As 1.33 -0.85 1.89", "As -2.31 -0.87 0.07", "B 0.72 2.91 1.02", "B 0.24 -0.02 3.40", "B 0.23 -0.01 -3.48", "B 1.11 -2.90 -1.70", "B -3.13 -0.07 -1.66", "B -2.00 -2.93 0.06", "B 1.13 -2.91 1.75", "B -3.10 -0.08 1.81", "B 3.24 -0.08 -1.66"]}, "in_the_perfect_crystal": {"nearest_atoms": "4 As at 2.41–2.42 Å", "ang_off_its_site": 0.01, "host_atoms_that_moved_over_0.3_bonds": 0, "Lowdin_charge_e": 0.17, "moment_added_to_the_cell_muB": 0.0, "relaxation_volume_from_the_cell's_pressure_ang3": 24.1, "atoms": ["In 0.00 0.00 0.00", "As 1.15 -0.81 1.96", "As 1.15 -0.81 -1.96", "As -2.28 -0.81 0.00", "As 0.01 2.42 0.00", "B 0.02 -0.01 3.46", "B 0.02 -0.01 -3.46", "B -3.01 -0.01 1.73", "B -3.01 -0.01 -1.73", "B -0.99 2.84 1.73", "B -0.99 2.84 -1.73", "B -2.01 -2.84 0.00", "B 2.01 2.84 0.00", "B 1.02 -2.84 1.74", "B 3.02 -0.01 1.74", "B 3.02 -0.01 -1.74", "B 1.02 -2.84 -1.74"]}}, "notes_on_the_results": {"doubts": ["In r²SCAN the clean cell would itself take up charge at that Fermi level, so the neutral line isn't the true reference there."]}, "run_times": ["r²SCAN relaxation of the host alone in the dipole's cell, with a search for lower electronic states, in our DFT code (576 atoms): 20 s on one H100.", "a search of a defect's sites and shapes, with the learned potential PET-MAD, 2 runs (576 atoms): 172 to 307 s each on 16 vCPUs (AMD EPYC, Intel Xeon).", "r²SCAN relaxation of the defect in the dipole's cell, with a search for lower electronic states, in our DFT code, 18 runs (576 atoms): 22 to 36 s each on one H100.", "relaxations with a learned potential, and not DFT, 7 runs (576 atoms): 3 to 8 s each on one shared H100.", "HSE06 single point of the defect in the dipole's cell, with a search for lower electronic states, in our DFT code, 3 runs (576 atoms): 36 to 39 s each on one H100.", "HSE06 single point of the host alone in the dipole's cell, with a search for lower electronic states, in our DFT code (576 atoms): 34 s on one H100.", "r²SCAN relaxation of carriers that the clean core traps, in the dipole's cell, with a search for lower electronic states, in our DFT code, 2 runs (576 atoms): 23 to 40 s each on one H100.", "dielectric-dependent r²SCAN hybrid single point of the defect in the dipole's cell, with a search for lower electronic states, in our DFT code (576 atoms): 54 s on one H100.", "dielectric-dependent r²SCAN hybrid single point of the host alone in the dipole's cell, with a search for lower electronic states, in our DFT code (576 atoms): 42 s on one H100.", "r²SCAN relaxation of the host alone in the perfect supercell, with a search for lower electronic states, in our DFT code (576 atoms): 20 s on one H100.", "r²SCAN relaxation of the defect in the perfect supercell, with a search for lower electronic states, in our DFT code, 3 runs (576 atoms): 20 to 25 s each on one H100.", "HSE06 single point of the defect in the perfect supercell, with a search for lower electronic states, in our DFT code (576 atoms): 36 s on one H100.", "HSE06 single point of the host alone in the perfect supercell, with a search for lower electronic states, in our DFT code (576 atoms): 38 s on one H100.", "dielectric-dependent r²SCAN hybrid single point of the defect in the perfect supercell, with a search for lower electronic states, in our DFT code (576 atoms): 53 s on one H100.", "dielectric-dependent r²SCAN hybrid single point of the host alone in the perfect supercell, with a search for lower electronic states, in our DFT code (576 atoms): 47 s on one H100."]}